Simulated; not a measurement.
{"formula": "(NH4)2Zn(H2P2O7)2·2H2O", "space_group": "P-1", "property": "Bader charges", "method": {"name": "r²SCAN+rVV10, with Bader's analysis of the density", "program": "our DFT code", "known_error": "In our tests on over 100 crystals, our DFT code's and VASP's mean charges of an element differed by 0.01 e in the median, and by about 0.3 e at most, in perchlorates, where our DFT code's match a calculation with all the electrons."}, "notes": ["Sites are numbered by element in the order of the structure's list, and are given only where an element's atoms differ by 0.05 e or more.", "A Bader charge is not an oxidation state: in a salt it's usually smaller, and in an alloy it also counts how the atoms share the space.", "Our own script averages the atoms' charges, and gives any maximum of the density on a bond between two like atoms of a non-metal or metalloid to those atoms.", "The remaining notes are on the crystal's structure and ground state.", "In a crystal of molecules, the gap in r²SCAN+rVV10 was typically 35 to 45% narrower than by G₀W₀ in our tests."], "values": {"mean_charges_e": {"N": -1.18, "H": 0.58, "Zn": 1.47, "P": 3.87, "O": -1.5}, "charges_of_unlike_sites_e": {"H1": 0.64, "H2": 0.64, "H3": 0.67, "H4": 0.51, "H5": 0.51, "H6": 0.52, "H7": 0.68, "H8": 0.5, "O1": -1.26, "O2": -1.61, "O3": -1.54, "O4": -1.53, "O5": -1.53, "O6": -1.49, "O7": -1.53, "O8": -1.48}, "mean_basin_volumes_Å3": {"N": 15.8, "H": 2.0, "Zn": 8.6, "P": 2.9, "O": 16.6}}, "structure": {"cell": {"a": 6.951, "b": 7.183, "c": 7.731, "alpha": 79.64, "beta": 68.9, "gamma": 87.53}, "sites": [["N", "2i", 0.4219, 0.7882, 0.1952], ["H", "2i", 0.1051, 0.2084, 0.6621], ["H", "2i", 0.1236, 0.3417, 0.7996], ["H", "2i", 0.2491, 0.4753, 0.0408], ["H", "2i", 0.322, 0.8929, 0.1751], ["H", "2i", 0.3633, 0.6592, 0.1959], ["H", "2i", 0.4392, 0.7857, 0.3225], ["H", "2i", 0.4048, 0.2172, 0.4385], ["H", "2i", 0.4367, 0.1852, 0.9112], ["Zn", "1a", 0, 0, 0], ["P", "2i", 0.1463, 0.2333, 0.2713], ["P", "2i", 0.27, 0.7148, 0.7355], ["O", "2i", 0.046, 0.2348, 0.7907], ["O", "2i", 0.0955, 0.7316, 0.6413], ["O", "2i", 0.1861, 0.1104, 0.1227], ["O", "2i", 0.2092, 0.1554, 0.4358], ["O", "2i", 0.2466, 0.5177, 0.8501], ["O", "2i", 0.255, 0.4309, 0.1744], ["O", "2i", 0.2615, 0.8748, 0.8382], ["O", "2i", 0.4641, 0.7327, 0.5505]], "relaxed_in": "r²SCAN+rVV10", "starting_structure": "a measured one from the Crystallography Open Database"}, "ground_state": {"method": "r²SCAN+rVV10", "program": "our DFT code", "energy_above_hull_meV_per_atom": 1, "magnetic_order": "none"}, "notes_on_the_results": {"notes": ["The remaining notes are on the crystal's structure and ground state.", "Its volume ends 5% smaller than in the measured structure from which it began. The calculation leaves out thermal and zero-point expansion."]}, "run_times": {"this_property": ["Our DFT code, r²SCAN+rVV10 single point with Bader charges (39 atoms, 120 k-points): 27 s on 16 vCPUs (AMD EPYC)."]}}